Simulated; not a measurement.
{"formula": "KFeP", "space_group": "P4/nmm", "property": "band gap", "method": {"name": "HSE06, without phonons or spin–orbit coupling", "program": "dft", "known_error": "In our tests HSE06 closed several narrow gaps, of up to 0.3 eV, and an optical one of 0.75 eV. A zero can also be false where the real crystal has a lower symmetry."}, "notes": ["The run keeps the crystal's symmetry, so it could miss a gap that needs orbitals or charges to order.", "The remaining notes are on the crystal's structure and ground state.", "In square sheets of Fe in tetrahedra, r²SCAN gives moments that are too large, and often a gap. Real crystals with such sheets are mostly metals, with smaller moments or, as in FeSe and LiFeAs, no magnetic order.", "r²SCAN+rVV10 can give a metal moments that are too large, or that the real one lacks, and can choose the wrong order."], "caution": "The crystal's structure or ground state is in some doubt; see the notes after the results.", "values": {"band_gap_eV": 0.0}, "structure": {"origin_choice": 2, "cell": {"a": 3.837, "c": 10.659}, "sites": [["K", "2c", 0.25, 0.25, 0.2884], ["Fe", "2a", 0.75, 0.25, 0], ["P", "2c", 0.25, 0.25, 0.8798]], "relaxed_in": "r²SCAN+rVV10", "starting_structure": "a calculated one, made by putting other elements into a structure from the Materials Project or the Crystallography Open Database and relaxing it with the learned potential PET-OMat"}, "ground_state": {"method": "r²SCAN+rVV10", "program": "dft", "energy_above_hull_meV_per_atom": 0, "band_gap_eV": 0.0, "magnetic_order": "antiferromagnetic"}, "notes_on_the_results": {"notes": ["The remaining notes are on the crystal's structure and ground state.", "In its magnetic order, a distortion strains the crystal by up to 1.6% and shifts atoms by up to 0.03 Å, which is averaged out in the structure that is given."]}, "run_times": {"this_property": ["HSE06 single point with band energies (24 atoms, 32 k-points, bands at 10 k-points, spin-polarised): 85 s on 32 vCPUs (Intel Xeon).", "HSE06 single point (24 atoms, 32 k-points, spin-polarised): 49 s on 32 vCPUs (Intel Xeon).", "Together these used 71 vCPU-minutes."]}}